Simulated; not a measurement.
{"formula": "Sr2CuO2Br2", "space_group": "I4/mmm", "property": "relaxed structure and ground state", "method": {"name": "r²SCAN+D4", "program": "dft", "in_general": "The crystal is relaxed with density functional theory in a plane-wave PAW code, using r²SCAN+D4, with spin. That is r²SCAN, a meta-GGA functional, with the D4 correction for dispersion forces. DFT starts from a learned potential's guess (PET-MAD or PET-OMat) where that lies near the starting structure, and from the starting structure too where the guess goes far. A few collinear magnetic orders are tried wherever a moment survives, and the relaxation keeps the starting symmetry unless such an order lowers it. All this is at 0 K, for perfectly ordered crystals, without zero-point energy, spin–orbit coupling or a Hubbard U. D4 adds an attraction between pairs of atoms, whose strength goes by their elements, their numbers of neighbours and their estimated charges, and a term for triples. For many elements the pairs' strength can change abruptly with the number of neighbours, which put steps of up to 40 meV per atom in the energies of their measured crystals as we scaled the cells. Such steps turned up with Be, Na, Mg, K, Ca, Cr, Mn, Fe, Co, Ni, Rb, Sr, Tc, Ru, Pd, In, Sn, Cs, Ba, Eu, Re, Os, Tl and Pb, though seldom with some of them. Smaller ones, of up to about 7 meV per atom, also turned up with some of the other elements, most often Mo and W."}, "notes": ["The dispersion term of r²SCAN+D4 can change abruptly with an atom's number of neighbours. As we scaled measured crystals' cells, this put steps of up to 14 meV per atom in the energies of some with Sr. We didn't check this crystal or its elements' references for such a step. One could make its cell and energy wrong."], "structure": {"cell": {"a": 3.971, "c": 17.572}, "sites": [["Sr", "4e", 0, 0, 0.405], ["Cu", "2a", 0, 0, 0], ["O", "4c", 0, 0.5, 0], ["Br", "4e", 0, 0, 0.1755]], "relaxed_in": "r²SCAN+D4", "starting_structure": "a calculated one from the Materials Project", "before_relaxation": {"space_group": "I4/mmm", "cell": {"a": 3.994, "c": 18.932}, "sites": [["Sr", "4e", 0, 0, 0.4101], ["Cu", "2a", 0, 0, 0], ["O", "4c", 0, 0.5, 0], ["Br", "4e", 0, 0, 0.1679]]}}, "values": {"volume_Å3_per_atom": 19.79, "density_g_per_cm3": 5.16, "formation_energy_eV_per_atom": -2.206, "band_gap_eV": 0.57, "least_direct_gap_eV": 1.16, "magnetic_order": "antiferromagnetic", "net_spin_moment_μB_per_formula_unit": 0.0, "largest_atomic_spin_moment_μB": 0.5}, "notes_on_the_results": {"notes": ["Relaxed Sr₂CuO₂Br₂: space group I4/mmm, 7 atoms in the primitive cell, 19.79 Å³ per atom, 5.16 g/cm³", "Neighbours: Sr has 4 O at 2.59 Å, 5 Br (4 at 3.14 and 1 at 4.03 Å), 4 Cu at 3.27 Å and 5 Sr (1 at 3.34 and 4 at 3.97 Å). Cu has 4 O at 1.99 Å and 2 Br at 3.08 Å [CuO₄Br₂ octahedron, uneven bonds]. O has 2 Cu at 1.99 Å (180° apart) and 4 Sr at 2.59 Å. Br has 1 Cu at 3.08 Å and 5 Sr (4 at 3.14 and 1 at 4.03 Å). The shortest Cu–Cu distance is 3.97 Å.", "The strongest bonds, judged by their lengths, form layers, and the shortest contact between those is Br–Br at 3.84 Å.", "Formation energy: −2.206 eV per atom, from fcc Sr (space group Fm-3m, ferromagnetic in r²SCAN+D4, unlike the real metal; the moments lower it by about 8 meV per atom), fcc Cu (space group Fm-3m), O₂ molecules and solid Br₂ (space group Cmce).", "Magnetism: antiferromagnetic, with no net moment. Spins are opposed in all of the Cu–Cu pairs at 3.97 Å and in none at 5.62 Å. The spins form alternating (110) layers, 2.8 Å apart. The pairs that O bridges at over 140° are Cu–O–Cu at 3.97 Å (180°), all opposed. The moments within atomic spheres, whose radii are about 0.4 of each atom's shortest bond and so grow with it, are Cu ±0.50 μB.", "This is the lowest state found from 11 collinear starts. On the structure relaxed from parallel spins, rougher runs with fewer k-points give the states these energies in meV per Cu, by the share of Cu–Cu pairs that are opposed: this order (all at 3.96 Å and half at 9.25 Å), −79; parallel (0.1 μB on Cu), 0; none at 3.96 Å and all at 9.25 Å (0.2 μB on Cu), +0.1; no moments, +10.9. With each relaxed and with the full k-points, this state lies 78 meV per Cu below the state without moments. In the list, the states at 0, +0.1 and +10.9 are metals.", "Band gap (r²SCAN+D4): 0.57 eV, indirect. The least direct gap is 1.16 eV. That is in the zone of the magnetic cell, which is twice as large as the crystal's primitive cell and folds its bands."]}, "run_times": {"this_calculation": ["r²SCAN+D4 single point, 12 runs: from 3 s (7 atoms, 128 k-points, light settings) to 33 s (7 atoms, 64 k-points, spin-polarised) on 4 vCPUs (AMD EPYC), summing to 2.6 min.", "r²SCAN+D4 single point, 2 runs (14 atoms, 100 k-points, spin-polarised, light settings): 13 to 22 s each on 16 vCPUs (AMD EPYC).", "r²SCAN+D4 relaxation, 12 runs (spin-polarised): from 16 s (14 atoms, 75 k-points, 2 steps) to 3.7 min (7 atoms, 400 k-points, 9 steps) on 16 vCPUs, summing to 20 min.", "r²SCAN+D4 relaxation, with its SCF unconverged, 4 runs (7 atoms, spin-polarised): from 20 s (400 k-points) to 46 s (675 k-points) on 16 vCPUs (AMD EPYC), summing to 1.9 min.", "r²SCAN+D4 single point with band energies, 2 runs (14 atoms, 189 k-points, spin-polarised): 28 s (bands at 40 k-points) and 34 s (bands at 101 k-points) on 16 vCPUs (Intel Xeon).", "Together these used 6.4 vCPU-hours."]}}